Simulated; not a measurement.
{"formula": "BaZn2Si2O7", "space_group": "Cmcm", "property": "orbital make-up of the electronic states", "method": {"name": "r²SCAN, with Löwdin's projections of the states", "program": "our DFT code", "known_error": "In our tests on 61 crystals, our DFT code and VASP agreed within 0.05 eV on a centre and 1 point on a share nine times in ten, but another choice of orbitals often changes a share by 10 to 60% of itself, and typically moves a centre by 0.1 eV, or by 0.3 for an early metal's d and 0.7 for a metal's p."}, "notes": ["Our DFT code projects the states on free atoms' orbitals, made orthogonal by Löwdin's method, and our own script averages over energy, so counts and shares are approximate.", "A shell's centre is the mean energy of the middle 80% of its filled states, over all its element's atoms, and its marks are the means around their 10% and 90% points. Its count includes its share of the bonds, so a formally empty shell has one too.", "What a shell has below the lowest energy that is counted, as in the 2s bands of N, O and F, is left out, so its count can be short.", "In our tests against measurement (in arXiv:1505.05245 and arXiv:2007.11150), r²SCAN put the d states of Zn and Cd 1.6 to 3.2 eV too high.", "Energies are from the valence-band top, and states are counted down to −12 eV, or −17 for Ba 5p and Zn 3d. A shell may have gaps between its marks, so its centre is a mean and needn't be a level. Weight in a distant band can pull a mark far out, and the centre too.", "The shares of the highest filled and the lowest empty state are means over any states that are degenerate with them. Those within 0.3 eV can differ, since a flatter band nearby can outweigh that state.", "The empty d shell of Ba is projected on for the shares, and not for the counts.", "The d shell of Ba is wide enough to take in part of the neighbours' states, so its weight in the filled states can be too high.", "These states are calculated without spin–orbit coupling, which would split Ba 5p.", "The remaining notes are on the crystal's structure and ground state.", "The gap in r²SCAN is typically 20 to 30% too narrow, by our tests."], "caution": "Some of these results are doubtful; see the notes after them.", "values": {"filled_shells": {"Ba 5p": {"electrons_per_atom": 5.9, "centre_eV": -10.51, "lower_mark_eV": -10.6, "upper_mark_eV": -9.5}, "Zn 3d": {"electrons_per_atom": 9.9, "centre_eV": -3.89, "lower_mark_eV": -5.2, "upper_mark_eV": -1.5}, "Si 3p": {"electrons_per_atom": 0.9, "centre_eV": -4.16, "lower_mark_eV": -6.5, "upper_mark_eV": -1.6}, "O 2p": {"electrons_per_atom": 5.3, "centre_eV": -2.67, "lower_mark_eV": -5.8, "upper_mark_eV": -0.6}}, "shares_within_0.3_eV_of_the_valence_band_top_percent": {"O 2p": 84, "Zn 3d": 13, "Ba 5d": 1, "the rest": 2}, "shares_within_0.3_eV_of_the_conduction_band_bottom_percent": {"O 2p": 4, "Ba 5d": 1, "the rest": 95}, "shares_of_the_highest_filled_state_percent": {"O 2p": 84, "Zn 3d": 14, "the rest": 2}, "shares_of_the_lowest_empty_state_percent": {"O 2p": 2, "Ba 5d": 1, "the rest": 97}}, "structure": {"cell": {"a": 12.962, "b": 7.843, "c": 6.621}, "sites": [["Ba", "4c", 0, 0.2331, 0.25], ["Zn", "8e", 0.2747, 0, 0], ["Si", "8g", 0.1188, 0.796, 0.25], ["O", "4c", 0, 0.8807, 0.25], ["O", "8g", 0.1928, 0.9662, 0.25], ["O", "16h", 0.1318, 0.3104, 0.5444]], "relaxed_in": "r²SCAN", "starting_structure": "a calculated one from the Materials Project"}, "ground_state": {"method": "r²SCAN", "program": "our DFT code", "energy_above_hull_meV_per_atom": 0, "magnetic_order": "none"}, "notes_on_the_results": {"notes": ["The highest energy at which Ba 5p holds most of the states is −10.36 eV, and the next band begins 2.40 eV above that.", "The rest of the states lies in shells that aren't named, such as most elements' outer s, or in no orbital, as between the atoms. At the conduction-band bottom it is so large that the named shells are a poor description. Most metals' empty p shells aren't projected on, so their neighbours' counts and shares take in part of that weight."]}, "run_times": {"this_property": ["Our DFT code, r²SCAN single point with density of states, 2 runs (24 atoms, 4×4×4 k-mesh, 9×9×9 k-mesh for the density of states): 24 to 38 s each on 16 vCPUs (AMD EPYC).", "Of these, the runs added for the analysis of the shells (methods run: r²SCAN) used 10 vCPU-minutes.", "Of these, the runs added for the analysis of the band edges (methods run: r²SCAN) used 6.4 vCPU-minutes.", "A calculation may also rest on runs that weren't added for it."]}}